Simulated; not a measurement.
{"formula": "Sr4Ag2In", "space_group": "R-3m", "property": "orbital make-up of the electronic states", "method": {"name": "r²SCAN, with Löwdin's projections of the states", "program": "our DFT code", "known_error": "In our tests on 61 crystals, our DFT code and VASP agreed within 0.05 eV on a centre and 1 point on a share nine times in ten, but another choice of orbitals often changes a share by 10 to 60% of itself, and typically moves a centre by 0.1 eV, or by 0.3 for an early metal's d and 0.7 for a metal's p."}, "notes": ["Our DFT code projects the states on free atoms' orbitals, made orthogonal by Löwdin's method, and our own script averages over energy, so counts and shares are approximate.", "A shell's centre is the mean energy of the middle 80% of its filled states, over all its element's atoms, and its marks are the means around their 10% and 90% points. Its count includes its share of the bonds, so a formally empty shell has one too.", "Energies are from the Fermi level, and states are counted down to −12 eV, or −17 for In 5s and In 5p. A shell may have gaps between its marks, so its centre is a mean and needn't be a level. Weight in a distant band can pull a mark far out, and the centre too.", "Densities of states are of both spins, and are converged to about 5%, except beside narrow peaks and in dips. Those at the Fermi level are averaged over about 0.1 eV, so beside a steep edge they take in its tail.", "The rest of the states lies in shells that aren't named, such as most elements' outer s, or in no orbital, as between the atoms. Most metals' empty p shells aren't projected on, so their neighbours' counts and shares take in part of that weight.", "The empty d shell of Sr is projected on for the shares, and not for the counts.", "The d shell of Sr is wide enough to take in part of the neighbours' states, so its weight at the Fermi level can be too high.", "These states are calculated without spin–orbit coupling, which would split In 5p."], "structure": {"cell": {"a": 5.606, "c": 26.98}, "sites": [["Sr", "6c", 0, 0, 0.1256], ["Sr", "6c", 0, 0, 0.3764], ["Ag", "6c", 0, 0, 0.2513], ["In", "3a", 0, 0, 0]], "relaxed_in": "r²SCAN", "starting_structure": "a calculated one from the Alexandria database"}, "values": {"filled_shells": {"Ag 4d": {"electrons_per_atom": 9.9, "centre_eV": -4.7, "lower_mark_eV": -4.8, "upper_mark_eV": -4.6}, "In 5s": {"electrons_per_atom": 1.7, "centre_eV": -5.0, "lower_mark_eV": -5.8, "upper_mark_eV": -2.5}, "In 5p": {"electrons_per_atom": 3.4, "centre_eV": -0.88, "lower_mark_eV": -2.9, "upper_mark_eV": -0.2}}, "states_at_the_fermi_level_per_eV_per_atom": 0.63, "mean_states_per_eV_per_atom_in_ranges_from_the_fermi_level": {"−1.5 to 0 eV": 0.62, "−0.3 to 0 eV": 0.76, "0 to 0.3 eV": 0.46, "0 to 1.5 eV": 0.65}, "shares_at_the_fermi_level_percent": {"Sr 4d": 53, "In 5p": 27, "Ag 4d": 2, "the rest": 18}, "states_at_the_fermi_level_per_eV_per_atom_of_its_element": {"Sr 4d": 0.58, "Ag 4d": 0.038, "In 5s": 0.02, "In 5p": 1.19}}, "ground_state": {"method": "r²SCAN", "program": "our DFT code", "energy_above_hull_meV_per_atom": 69, "magnetic_order": "none"}, "notes_on_the_results": {"notes": ["Within 1.5 eV of the Fermi level the density of states, per eV and atom and averaged over about 0.1 eV, is highest (0.98) at −0.40 eV. It stays above half of that from −0.97 to +0.13 eV. Within 1.5 eV of the Fermi level it is lowest (0.30) at +0.35 eV."]}, "run_times": {"this_property": ["Our DFT code, r²SCAN single point with density of states, 2 runs (7 atoms, 8×8×8 k-mesh, 14×14×14 k-mesh for the density of states): 26 to 29 s each on 16 vCPUs (AMD EPYC).", "Of these, the runs added for the analysis of the shells (methods run: r²SCAN) used 7.7 vCPU-minutes.", "Of these, the runs added for the analysis of the Fermi level (methods run: r²SCAN) used 6.9 vCPU-minutes.", "A calculation may also rest on runs that weren't added for it."]}}